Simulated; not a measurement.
{"subject": "A step of wet etching: the B–O bond of B(OH)₂–OPO(OH)₂, attacked in water by water, with 3 further water molecules", "context": "The cluster is a free molecule that stands for one site of borophosphosilicate glass, with no lattice to hold it. The etchant is met in rinses and every aqueous bath. Clusters and etchants are crossed systematically, so this needn't be a workable etch, and one step's rate isn't a film's etch rate.", "cluster_smiles": "O=P(O)(O)[O:2][B:1](O)O", "etchant_smiles": "[OH2:3]", "numbered_atoms": "1 is the centre, 2 leaves it, and 3 or an atom like it attacks. Protons on N, O, S and halogens are free to move, so the names are of the starting forms.", "total_charge": 0, "method": {"search": "A learned potential (OrbMol-v2), with a correction for the solvent that we fitted to DFT, searched at random for the complexes, intermediates and saddles, with protons passing directly or by way of the other molecules. It kept only paths on which the named etchant breaks the named bond, though a water may bind the centre too, and which leave the cluster's other bonds whole. So an attack by another of the molecules, on another bond or on a capping group may be faster. Most of that search ran on a quicker network that we taught to copy the potential, which then refined the lowest. All structures are closed shells, so no path by way of radicals, or of the solid's own electrons and holes, was searched.", "structures_and_vibrations": "B3LYP-D4 in PySCF, in a C-PCM continuum of water with SMD's radii (but at least 2 Å for metals), then converged the lowest candidates, followed each saddle downhill to both its ends by relaxations in short steps, and gave the vibrations, by differences of its forces. Its basis is def2-SVP on H to F, and def2-TZVP on heavier atoms without the main groups' f functions, with diffuse functions on N, chalcogens and halogens. Every structure, vibration and energy here is from DFT or beyond. ", "energies": "Final energies are single points by PySCF, in the def2-TZVPD basis with density fitting, in SMD's continuum of water at 25 °C, with SMD18's radii for Br and I and at least 2 Å for each metal. Elements past Kr have def2's scalar-relativistic core potentials, and there is no other relativity, no spin–orbit coupling and no counterpoise correction. The second continuum is C-PCM, with 1.2 times the van der Waals radii (1.32 Å for H, and at least 2.4 Å for metals) and no surface tensions. The values in a vacuum are on the same structures. There most ions with two or more negative charges don't bind their last electrons, which only the basis holds in. CCSD(T) is a composite estimate of its basis limit in a vacuum, with ωB97M-V's solvation energy added: Hartree–Fock in quadruple zeta, MP2's correlation extrapolated from triple and quadruple zeta (both by PySCF), and Psi4's DLPNO-CCSD(T) less its local MP2 in triple zeta, with its normal cut-offs, but for a tight one on pairs and looser ones on triples. The bases are jun-cc-pV(n+d)Z for H, B to F and Al to Cl, cc-pwCVnZ for the d block, and aug-cc-pwCVnZ less its highest diffuse shell for the heavier p block, with core potentials from Cu on. The d block's outer cores and the heavier p block's d shells are correlated, and other cores are frozen. On 14 small reactions of ours, the local approximation was 0.014 eV (0.6% of their mean size) from canonical CCSD(T) on average, and at most 0.04 eV (3%), and bound every complex a little too weakly.", "charges_and_bond_orders": "Charges, Wiberg's bond orders (both in intrinsic atomic orbitals) and frontier levels are ωB97M-V's in SMD. Atoms are numbered by their lines in that point's own structure, and angles are in degrees.", "free_energies": "A free energy adds to each method's energy the zero-point and thermal terms of a rigid rotor and harmonic oscillator, with Grimme's free-rotor entropy for soft modes, at 1 mol/L. Each state is the lowest arrangement that was found for it, with no symmetry number or entropy of conformers, so values are for one bond. Changes of conformer and of hydrogen bonds, the moves of protons away from an intermediate's centre or within the reactants' and products' complexes, and a metal's uptake of water are all taken to be fast.", "barriers_and_rates": "The barrier is the largest rise in free energy along the path, from the separate reactants, their complex, or any intermediate that is reached before that rise's top. B3LYP-D4, with estimated thermal terms, judges which minima off the path are so reached. But where such a minimum seemed deep enough to raise the barrier, and its way in lay within about 30 kJ/mol of that top, ωB97M-V at 25 °C settles it for all methods. Every method's barrier is along the path that is lowest by ωB97M-V, which needn't be its own lowest. Rates are Eyring's, with no tunnelling or recrossing. The continuum is that of pure water at 25 °C at every temperature, which is a rough stand-in for a hot or concentrated bath, and its own entropy is counted in the energy. Bringing molecules together costs a gas's entropy here, so a barrier from the separate reactants probably grows too fast with temperature, by roughly 15 kJ/mol in 100 K, and these rates give no reliable activation energy."}, "known_errors": "These calculations missed their check against measurements, in every method. On 31 measured rates of molecules in water, ωB97M-V's barriers are 13 kJ/mol (17%) off on average, which is over a hundredfold in rate. It orders 49 of 53 clearly different pairs of molecules' rates rightly, but its differences are about as far off as the measured ones are large. Against 19 etch rates of Si, Ge and their compounds, each taken as one site's barrier, it's 27 kJ/mol (30%) off, and orders only 16 of 21 clear pairs rightly, so it doesn't predict selectivities. Its 22 activation energies are 30 kJ/mol (51%) too low on average. No molecule tested an oxidation, fluoride's attack on Si, or any bond of Si or Ge but Si–O, and nothing tested HfO₂, ZrO₂, a low-k film or any III–V compound but AlN. For four reactions of fluoroborates, ωB97M-V's barriers are 16 kJ/mol (17%) off on average. In our own tests, three new searches in place of the one, with an earlier and less thorough way of following them up, moved 102 barriers by 4 kJ/mol (6%) on average, 13 of them by over 10, and by at most 26. Converging and vibrating the structures again in a triple-zeta basis on every atom moved 21 smaller cases' barriers by 1.2 kJ/mol (1.4%) on average, and by at most 4. The forces leave out the grid's response. Adding it, on a finer grid, moved 34 structures' free energies by 0.3 kJ/mol on average (0.4% of a typical barrier), and by at most 3.", "separate_reactants": {"about": "The zero of every level is the cluster alone at 1 mol/L, and the etchant together with its waters at 13.8 mol/L, which is pure water's 55.3 shared among such clusters, each in the continuum.", "cluster": {"centre": "B6", "centre's_charge": 1.01, "centre's_neighbours": [{"atoms": "B6–O5", "group": "O(P), which leaves", "length_ang": 1.401, "bond_order": 0.86, "charge": -0.83, "hydrogen_bonds_accepted": 0}, {"atoms": "B6–O7", "group": "OH", "length_ang": 1.354, "bond_order": 1.05, "charge": -0.73, "hydrogen_bonds_accepted": 0, "angle_from_the_leaving_atom": 119}, {"atoms": "B6–O8", "group": "OH", "length_ang": 1.359, "bond_order": 1.02, "charge": -0.74, "hydrogen_bonds_accepted": 0, "angle_from_the_leaving_atom": 118}], "highest_filled_eV": -11.485, "lowest_empty_eV": 0.544}, "etchant_with_its_waters": {"molecules": "4 H₂O", "highest_filled_eV": -11.552}}, "mechanism": "associative: the centre takes a new group, and the bond breaks afterwards", "lowest_path_found": [{"point": "the reactants' complex", "molecules": "BH₄PO₆ + 4 H₂O", "free_energy_at_25_C_kJ_per_mol": {"ωB97M-V": -10.3, "PBE0-D3(BJ)": -20.8, "r²SCAN-D4": -22.3, "LC-ωPBE-D3(BJ)": -12.7, "CCSD(T)": -7.4, "ωB97M-V in C-PCM": -9.8}, "energy_without_thermal_terms_by_ωB97M-V_kJ_per_mol": -60.4, "centre": "B6", "centre's_charge": 0.99, "centre's_neighbours": [{"atoms": "B6–O5", "group": "O(P), which leaves", "length_ang": 1.397, "bond_order": 0.88, "charge": -0.84, "hydrogen_bonds_accepted": 0}, {"atoms": "B6–O7", "group": "OH", "length_ang": 1.351, "bond_order": 1.07, "charge": -0.75, "hydrogen_bonds_accepted": 0, "angle_from_the_leaving_atom": 126}, {"atoms": "B6–O8", "group": "OH", "length_ang": 1.368, "bond_order": 1.01, "charge": -0.74, "hydrogen_bonds_accepted": 0, "angle_from_the_leaving_atom": 117}]}, {"point": "saddle 1", "what": "Between the two ends of its descents, B6–O9 forms.", "unstable_mode_per_cm": "194i", "that_mode_mostly_changes": ["B6–O9"], "free_energy_at_25_C_kJ_per_mol": {"ωB97M-V": 10.4, "PBE0-D3(BJ)": 9.2, "r²SCAN-D4": 5.6, "LC-ωPBE-D3(BJ)": 13.1, "CCSD(T)": 15.2, "ωB97M-V in C-PCM": 16.9}, "energy_without_thermal_terms_by_ωB97M-V_kJ_per_mol": -45.7, "centre": "B6", "centre's_charge": 0.93, "centre's_neighbours": [{"atoms": "B6–O5", "group": "O(P), which leaves", "length_ang": 1.424, "bond_order": 0.82, "charge": -0.84, "hydrogen_bonds_accepted": 0}, {"atoms": "B6–O7", "group": "OH", "length_ang": 1.379, "bond_order": 0.97, "charge": -0.75, "hydrogen_bonds_accepted": 0, "angle_from_the_leaving_atom": 113}, {"atoms": "B6–O8", "group": "OH", "length_ang": 1.381, "bond_order": 0.97, "charge": -0.77, "hydrogen_bonds_accepted": 0, "angle_from_the_leaving_atom": 122}, {"atoms": "B6–O9", "group": "OH₂", "length_ang": 2.099, "bond_order": 0.23, "charge": -0.73, "hydrogen_bonds_accepted": 0, "angle_from_the_leaving_atom": 97}]}, {"point": "intermediate 1", "what": "an adduct", "molecules": "BH₆PO₇ + 3 H₂O", "free_energy_at_25_C_kJ_per_mol": {"ωB97M-V": 2.2, "PBE0-D3(BJ)": -3.8, "r²SCAN-D4": -6.7, "LC-ωPBE-D3(BJ)": -2.5, "CCSD(T)": 8.3, "ωB97M-V in C-PCM": 10.1}, "energy_without_thermal_terms_by_ωB97M-V_kJ_per_mol": -58.5, "centre": "B6", "centre's_charge": 0.92, "centre's_neighbours": [{"atoms": "B6–O5", "group": "O(P), which leaves", "length_ang": 1.481, "bond_order": 0.73, "charge": -0.86, "hydrogen_bonds_accepted": 0}, {"atoms": "B6–O7", "group": "OH", "length_ang": 1.42, "bond_order": 0.89, "charge": -0.79, "hydrogen_bonds_accepted": 0, "angle_from_the_leaving_atom": 112}, {"atoms": "B6–O8", "group": "OH", "length_ang": 1.432, "bond_order": 0.85, "charge": -0.75, "hydrogen_bonds_accepted": 1, "angle_from_the_leaving_atom": 109}, {"atoms": "B6–O9", "group": "OH₂", "length_ang": 1.597, "bond_order": 0.55, "charge": -0.62, "hydrogen_bonds_accepted": 0, "angle_from_the_leaving_atom": 108}]}, {"point": "saddle 2", "what": "Between the two ends of its descents, H21 moves from O11 to O12.", "unstable_mode_per_cm": "418i", "that_mode_mostly_changes": ["O11–H21", "O12–H21"], "free_energy_at_25_C_kJ_per_mol": {"ωB97M-V": 1.4, "PBE0-D3(BJ)": -11.1, "r²SCAN-D4": -15.5, "LC-ωPBE-D3(BJ)": -8.1, "CCSD(T)": 9.6, "ωB97M-V in C-PCM": 5.5}, "energy_without_thermal_terms_by_ωB97M-V_kJ_per_mol": -50.4, "note": "By ωB97M-V, with the thermal terms, it lies under a neighbouring minimum, and so is no barrier from that side.", "centre": "B6", "centre's_charge": 0.91, "centre's_neighbours": [{"atoms": "B6–O5", "group": "O(P), which leaves", "length_ang": 1.512, "bond_order": 0.69, "charge": -0.88, "hydrogen_bonds_accepted": 0}, {"atoms": "B6–O7", "group": "OH", "length_ang": 1.459, "bond_order": 0.79, "charge": -0.77, "hydrogen_bonds_accepted": 1, "angle_from_the_leaving_atom": 111}, {"atoms": "B6–O8", "group": "OH", "length_ang": 1.443, "bond_order": 0.84, "charge": -0.75, "hydrogen_bonds_accepted": 1, "angle_from_the_leaving_atom": 107}, {"atoms": "B6–O11", "group": "OH", "length_ang": 1.495, "bond_order": 0.7, "charge": -0.68, "hydrogen_bonds_accepted": 1, "angle_from_the_leaving_atom": 106}], "other_changing_bonds": [{"atoms": "O11–H21", "length_ang": 1.254, "bond_order": 0.37}, {"atoms": "O12–H21", "length_ang": 1.166, "bond_order": 0.46}]}, {"point": "intermediate 2", "what": "an adduct", "molecules": "BH₅PO₇⁻ + H₃O⁺ + 2 H₂O", "free_energy_at_25_C_kJ_per_mol": {"ωB97M-V": 5.4, "PBE0-D3(BJ)": -7.0, "r²SCAN-D4": -11.3, "LC-ωPBE-D3(BJ)": -3.9, "CCSD(T)": 13.5, "ωB97M-V in C-PCM": 10.6}, "energy_without_thermal_terms_by_ωB97M-V_kJ_per_mol": -50.4, "centre": "B6", "centre's_charge": 0.9, "centre's_neighbours": [{"atoms": "B6–O5", "group": "O(P), which leaves", "length_ang": 1.522, "bond_order": 0.68, "charge": -0.88, "hydrogen_bonds_accepted": 0}, {"atoms": "B6–O7", "group": "OH", "length_ang": 1.464, "bond_order": 0.78, "charge": -0.77, "hydrogen_bonds_accepted": 1, "angle_from_the_leaving_atom": 110}, {"atoms": "B6–O8", "group": "OH", "length_ang": 1.448, "bond_order": 0.83, "charge": -0.76, "hydrogen_bonds_accepted": 1, "angle_from_the_leaving_atom": 106}, {"atoms": "B6–O11", "group": "OH", "length_ang": 1.476, "bond_order": 0.75, "charge": -0.72, "hydrogen_bonds_accepted": 1, "angle_from_the_leaving_atom": 107}]}, {"point": "saddle 3", "what": "Between the two ends of its descents, B6–O5 breaks.", "unstable_mode_per_cm": "198i", "that_mode_mostly_changes": ["O5–B6"], "free_energy_at_25_C_kJ_per_mol": {"ωB97M-V": 7.2, "PBE0-D3(BJ)": 3.1, "r²SCAN-D4": -2.0, "LC-ωPBE-D3(BJ)": 6.7, "CCSD(T)": 15.0, "ωB97M-V in C-PCM": 8.9}, "energy_without_thermal_terms_by_ωB97M-V_kJ_per_mol": -47.0, "centre": "B6", "centre's_charge": 0.92, "centre's_neighbours": [{"atoms": "B6–O5", "group": "O(P), which leaves", "length_ang": 1.88, "bond_order": 0.36, "charge": -0.95, "hydrogen_bonds_accepted": 0}, {"atoms": "B6–O7", "group": "OH", "length_ang": 1.4, "bond_order": 0.92, "charge": -0.78, "hydrogen_bonds_accepted": 0, "angle_from_the_leaving_atom": 101}, {"atoms": "B6–O8", "group": "OH", "length_ang": 1.416, "bond_order": 0.87, "charge": -0.74, "hydrogen_bonds_accepted": 1, "angle_from_the_leaving_atom": 102}, {"atoms": "B6–O9", "group": "OH", "length_ang": 1.415, "bond_order": 0.87, "charge": -0.75, "hydrogen_bonds_accepted": 1, "angle_from_the_leaving_atom": 103}]}, {"point": "the products' complex", "molecules": "H₃PO₄ + BH₃O₃ + 3 H₂O", "free_energy_at_25_C_kJ_per_mol": {"ωB97M-V": -24.9, "PBE0-D3(BJ)": -35.6, "r²SCAN-D4": -37.1, "LC-ωPBE-D3(BJ)": -26.6, "CCSD(T)": -22.8, "ωB97M-V in C-PCM": -25.1}, "energy_without_thermal_terms_by_ωB97M-V_kJ_per_mol": -75.1, "centre": "B6", "centre's_charge": 0.98, "centre's_neighbours": [{"atoms": "B6–O5", "group": "OH(P), which leaves", "length_ang": 4.972, "bond_order": 0, "charge": -0.89, "hydrogen_bonds_accepted": 0}, {"atoms": "B6–O7", "group": "OH", "length_ang": 1.365, "bond_order": 1.03, "charge": -0.78, "hydrogen_bonds_accepted": 0}, {"atoms": "B6–O8", "group": "OH", "length_ang": 1.375, "bond_order": 0.97, "charge": -0.74, "hydrogen_bonds_accepted": 1}, {"atoms": "B6–O12", "group": "OH", "length_ang": 1.377, "bond_order": 0.98, "charge": -0.76, "hydrogen_bonds_accepted": 0}]}], "barrier": {"at_25_C_kJ_per_mol": {"ωB97M-V": 20.7, "PBE0-D3(BJ)": 30.1, "r²SCAN-D4": 27.9, "LC-ωPBE-D3(BJ)": 25.8, "CCSD(T)": 22.6, "ωB97M-V in C-PCM": 26.6}, "range_over_the_methods_kJ_per_mol": 9.4, "that_range_as_percent_of_ωB97M-V's_barrier": 45, "by_ωB97M-V_it_runs": "from the reactants' complex to saddle 1", "its_parts_by_ωB97M-V_kJ_per_mol": {"energy_in_a_vacuum": 109.3, "the_continuum": -94.6, "zero_point_energy": 1.7, "thermal_enthalpy": -1.8, "minus_T_times_entropy": 5.9}, "the_same_rise_by_the_structures'_B3LYP-D4_kJ_per_mol": 25.7}, "rates": [{"celsius": 25, "barrier_by_ωB97M-V_kJ_per_mol": 20.7, "log10_of_the_rate_per_second_in_pure_water": {"ωB97M-V": 9.2, "PBE0-D3(BJ)": 7.5, "r²SCAN-D4": 7.9, "LC-ωPBE-D3(BJ)": 8.3, "CCSD(T)": 8.8, "ωB97M-V in C-PCM": 8.1}}, {"celsius": 80, "barrier_by_ωB97M-V_kJ_per_mol": 21.4, "log10_of_the_rate_per_second_in_pure_water": {"ωB97M-V": 9.7, "PBE0-D3(BJ)": 8.3, "r²SCAN-D4": 8.6, "LC-ωPBE-D3(BJ)": 9.0, "CCSD(T)": 9.2, "ωB97M-V in C-PCM": 8.8}}, {"celsius": 160, "barrier_by_ωB97M-V_kJ_per_mol": 33.5, "log10_of_the_rate_per_second_in_pure_water": {"ωB97M-V": 8.9, "PBE0-D3(BJ)": 9.1, "r²SCAN-D4": 9.4, "LC-ωPBE-D3(BJ)": 8.6, "CCSD(T)": 8.2, "ωB97M-V in C-PCM": 8.1}}], "net_reaction": {"about": "That bond's reaction with the neutral reagent, between separate molecules in the continuum with no explicit water, each at 1 mol/L but for water, which is pure. Against eight measured equilibria, ωB97M-V's net reactions are 28 kJ/mol (109%) too favourable for the four in which HF replaces a borate's OH, and 6 (47%) off on average for the rest.", "smiles": "O + O=P(O)(O)OB(O)O >> O=P(O)(O)O + OB(O)O", "free_energy_at_25_C_kJ_per_mol": {"ωB97M-V": -17.3, "PBE0-D3(BJ)": -18.7, "r²SCAN-D4": -18.6, "LC-ωPBE-D3(BJ)": -18.0, "CCSD(T)": -16.2, "ωB97M-V in C-PCM": -17.5}, "energy_without_thermal_terms_by_ωB97M-V_kJ_per_mol": -2.6}, "other_saddles_or_held_points": {"about": "These are the structures' own B3LYP-D4 energies, with no thermal terms, above the reactants' complex. None is on the paths above.", "list": [{"between": ["the products' complex", "intermediate 1"], "is_a_saddle": true, "energy_kJ_per_mol": 39.6, "changing_bonds_ang": ["O–B 1.97", "O–H 1.07", "O–H 1.05", "O–H 1.45", "O–H 1.43"]}]}, "starts_in_the_search": 10279, "series": ["B(OH)₂ bound to a bridge, in which what changes is the group that leaves", "B(OH)₂–OPO(OH)₂ with each etchant"], "structures_ang": {"the separate cluster": ["O 0.282 2.328 1.498", "P 0.463 0.991 0.920", "O 1.900 0.675 0.337", "O 0.117 -0.129 1.980", "O -0.437 0.741 -0.352", "B -0.786 -0.446 -1.008", "O -1.517 -0.388 -2.146", "O -0.376 -1.618 -0.454", "H 2.638 0.786 0.964", "H 0.111 -1.039 1.623", "H -1.740 0.513 -2.430", "H -0.654 -2.414 -0.933"], "the reactants' complex": ["O 1.013 0.414 -0.394", "P 0.630 -0.546 0.682", "O 1.383 -1.904 0.655", "O 0.881 -0.043 2.133", "O -0.901 -0.943 0.583", "B -2.161 -0.369 0.397", "O -2.413 0.941 0.179", "O -3.235 -1.215 0.443", "O -0.362 2.708 -0.011", "O 1.267 -0.646 -2.926", "O 1.574 -3.004 -1.630", "O 0.179 2.364 2.636", "H 1.442 -2.380 -0.264", "H 0.584 0.921 2.354", "H -1.662 1.579 0.111", "H -2.990 -2.137 0.610", "H 0.279 2.027 -0.327", "H -0.364 3.429 -0.658", "H 2.078 -0.316 -3.341", "H 1.197 -0.162 -2.069", "H 0.822 -3.585 -1.825", "H 1.467 -2.216 -2.227", "H -0.642 2.396 3.154", "H -0.066 2.685 1.735"], "saddle 1": ["O 1.986 3.003 0.497", "P 1.266 1.719 0.596", "O 0.068 1.821 1.617", "O 2.216 0.554 1.037", "O 0.647 1.217 -0.766", "B -0.602 1.471 -1.401", "O -0.565 1.268 -2.765", "O -1.519 2.353 -0.865", "O -1.545 -0.321 -0.846", "O 1.119 -1.808 1.123", "O -1.114 -0.476 1.938", "O 0.352 -2.286 -1.444", "H -0.421 0.954 1.811", "H 1.818 -0.378 1.071", "H -1.395 1.513 -3.199", "H -1.443 2.457 0.097", "H -0.939 -1.048 -1.111", "H -1.579 -0.380 0.131", "H 1.638 -2.524 1.521", "H 0.902 -2.092 0.199", "H -0.368 -1.116 1.839", "H -1.592 -0.714 2.747", "H 0.996 -2.010 -2.117", "H 0.072 -3.176 -1.711"], "intermediate 1": ["O 2.462 -0.566 -0.879", "P 0.977 -0.154 -1.174", "O 0.614 -0.480 -2.578", "O 0.826 1.399 -0.924", "O 0.130 -0.887 -0.094", "B -1.188 -0.732 0.565", "O -1.850 -1.978 0.722", "O -1.017 -0.009 1.790", "O -2.109 0.169 -0.378", "O 3.208 0.206 1.486", "O 0.957 1.792 1.675", "O -2.089 -0.604 -2.809", "H -2.401 -1.515 -2.928", "H 0.900 1.674 0.042", "H -1.852 -2.502 -0.092", "H -1.822 0.025 2.325", "H 0.171 1.215 1.871", "H -1.855 1.108 -0.396", "H 2.795 -0.313 0.052", "H 2.459 0.807 1.713", "H 0.801 2.647 2.105", "H 3.173 -0.506 2.143", "H -2.190 -0.152 -1.357", "H -1.100 -0.645 -2.880"], "saddle 2": ["O -1.419 1.696 -1.572", "P -1.277 1.161 -0.192", "O -2.288 -0.020 0.118", "O -1.583 2.304 0.842", "O 0.138 0.590 0.100", "B 0.586 -0.653 0.835", "O -0.423 -1.703 0.754", "O 0.855 -0.258 2.196", "O -0.898 1.535 3.223", "O 0.216 0.500 -3.369", "O 1.817 -1.130 0.132", "O 1.613 -1.360 -2.268", "H -1.773 -0.838 0.406", "H -1.381 2.047 1.808", "H -0.299 -2.281 -0.013", "H 1.061 -1.020 2.756", "H 0.796 1.188 -3.731", "H -1.609 1.070 3.689", "H -0.256 0.829 2.944", "H -0.385 0.968 -2.730", "H 1.708 -1.242 -1.112", "H 2.588 -0.575 0.330", "H 1.167 -2.200 -2.465", "H 1.045 -0.610 -2.679"], "intermediate 2": ["O -1.397 1.682 -1.583", "P -1.264 1.148 -0.199", "O -2.269 -0.040 0.100", "O -1.594 2.294 0.827", "O 0.151 0.592 0.108", "B 0.610 -0.653 0.853", "O -0.417 -1.695 0.790", "O 0.865 -0.230 2.214", "O -0.922 1.532 3.215", "O 0.250 0.510 -3.350", "O 1.817 -1.143 0.158", "O 1.560 -1.360 -2.300", "H -1.743 -0.851 0.401", "H -1.400 2.039 1.795", "H -0.272 -2.306 0.054", "H 1.096 -0.980 2.781", "H 0.852 1.193 -3.687", "H -1.633 1.056 3.673", "H -0.268 0.834 2.941", "H -0.359 0.975 -2.712", "H 1.667 -1.257 -1.236", "H 2.588 -0.586 0.345", "H 1.081 -2.188 -2.480", "H 1.001 -0.567 -2.707"], "saddle 3": ["O 2.447 -0.614 -0.916", "P 0.932 -0.251 -1.055", "O 0.616 -0.584 -2.540", "O 0.775 1.310 -0.920", "O 0.083 -0.980 -0.054", "B -1.594 -0.581 0.694", "O -2.142 -1.864 0.809", "O -1.222 0.039 1.911", "O -2.186 0.269 -0.270", "O 3.255 0.344 1.357", "O 0.855 1.766 1.651", "O -1.927 -0.562 -2.878", "H -2.313 -1.444 -3.000", "H 0.799 1.628 0.040", "H -2.443 -2.214 -0.041", "H -0.983 -0.611 2.588", "H 0.068 1.201 1.871", "H -1.834 1.171 -0.244", "H 2.839 -0.299 -0.025", "H 2.467 0.871 1.628", "H 0.700 2.635 2.053", "H 3.367 -0.327 2.049", "H -2.170 -0.290 -1.957", "H -0.392 -0.615 -2.751"], "the products' complex": ["O -0.978 0.847 0.593", "P 0.134 1.745 1.030", "O 1.463 1.015 1.382", "O -0.215 2.546 2.354", "O 0.507 2.846 -0.010", "B -0.462 -1.533 -2.156", "O -0.493 -2.526 -1.221", "O -0.723 -0.206 -1.910", "O 1.309 -1.255 2.546", "O -1.064 -1.746 1.321", "O 0.759 2.037 -2.429", "O -0.155 -1.836 -3.464", "H 1.397 0.114 1.882", "H -1.080 2.991 2.348", "H -0.731 -2.249 -0.301", "H -0.877 0.055 -0.972", "H 0.427 -1.580 2.234", "H 1.233 -1.175 3.510", "H -1.885 -2.050 1.737", "H -1.176 -0.777 1.153", "H 1.679 1.812 -2.639", "H 0.633 2.532 -0.984", "H 0.019 -2.780 -3.599", "H 0.277 1.175 -2.402"]}, "run_times": ["search by a learned potential (OrbMol-v2) plus a model of solvation (24 atoms): 564 s on 32 vCPUs (AMD EPYC).", "convergence of saddles, with the descents to their ends, by B3LYP-D4 in C-PCM water, in PySCF, 4 runs (24 atoms): 520 to 702 s each on 8 vCPUs (AMD EPYC).", "relaxation of the lowest candidates by B3LYP-D4 in C-PCM water, in PySCF, 6 runs (24 atoms): 48 to 467 s each on 8 vCPUs (AMD EPYC, Intel Xeon).", "vibrations by B3LYP-D4 in C-PCM water, in PySCF, 7 runs (24 atoms): 582 to 936 s each on 16 vCPUs (AMD EPYC, Intel Xeon).", "def2-TZVPD single points in PySCF, in four functionals in SMD water, and in ωB97M-V also in C-PCM and a vacuum, 13 runs (3 to 24 atoms): 18 to 967 s each on 4 vCPUs (AMD EPYC, Intel Xeon).", "search by a learned potential (OrbMol-v2) plus a model of solvation, 2 runs (12 atoms): 113 to 287 s each on 16 vCPUs (AMD EPYC).", "relaxation of the lowest candidates by B3LYP-D4 in C-PCM water, in PySCF, 5 runs (3 to 12 atoms): 17 to 162 s each on 4 vCPUs (AMD EPYC).", "vibrations by B3LYP-D4 in C-PCM water, in PySCF, 5 runs (3 to 12 atoms): 7 to 235 s each on 4 vCPUs (AMD EPYC, Intel Xeon).", "search by a learned potential (OrbMol-v2) plus a model of solvation, 3 runs (3 to 8 atoms): 10 to 184 s each on 4 vCPUs (AMD EPYC)."]}